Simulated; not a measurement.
{"formula": "C7H6HgI2N2", "space_group": "P2_1/c", "property": "electric field gradients and quadrupole couplings", "method": {"name": "r²SCAN+rVV10", "program": "dft", "known_error": "These runs use's own PAW data, which differ from the ground state's."}, "notes": ["The gradients are for atoms at rest. Vzz is the tensor's principal value of largest size. A coupling is the size of eQVzz/h, for the isotope's tabulated quadrupole moment Q (Stone, IAEA, INDC(NDS)-0833, 2021). A site's number counts its element's sites in the structure's order.", "Spin–orbit coupling is left out, which can move the gradients at and beside Hg and I. In our tests it moved some heavy elements' by next to nothing, and Bi's in Bi₂Se₃ by over half.", "We haven't compared a gradient at Hg with measurement, so the known error doesn't cover it.", "Our tests had no ²H, and no ¹⁴N in a molecule. Where water or a CH₃, NH₃ or NH₄ group turns, a measured coupling is an average, and can be far smaller.", "The remaining notes are on the crystal's structure and ground state.", "The gap in r²SCAN+rVV10 is typically 20 to 30% too narrow, by our tests."], "caution": "Some of these results are doubtful; see the notes after them.", "values": {"sites": {"Hg": {"Vzz_1e21_V_per_m2": 34.4, "asymmetry": 0.55, "Vzz_axis": "at 82° to its shortest bond (to N)", "isotope": "201Hg", "quadrupole_coupling_size_MHz": 322, "highest_NQR_line_MHz": 169}, "C1": {"Vzz_1e21_V_per_m2": -2.55, "asymmetry": 0.56}, "C2": {"Vzz_1e21_V_per_m2": -2.82, "asymmetry": 0.08}, "C3": {"Vzz_1e21_V_per_m2": -2.43, "asymmetry": 0.21}, "C4": {"Vzz_1e21_V_per_m2": 2.54, "asymmetry": 0.36}, "C5": {"Vzz_1e21_V_per_m2": 2.95, "asymmetry": 0.02}, "C6": {"Vzz_1e21_V_per_m2": 3.11, "asymmetry": 0.03}, "C7": {"Vzz_1e21_V_per_m2": 2.66, "asymmetry": 0.28}, "N1": {"Vzz_1e21_V_per_m2": -5.3, "asymmetry": 0.23, "isotope": "14N", "quadrupole_coupling_size_MHz": 2.62, "highest_NQR_line_MHz": 2.11}, "N2": {"Vzz_1e21_V_per_m2": -3.8, "asymmetry": 0.95, "isotope": "14N", "quadrupole_coupling_size_MHz": 1.88, "highest_NQR_line_MHz": 1.85}, "H1": {"Vzz_1e21_V_per_m2": 3.26, "asymmetry": 0.15, "isotope": "2H", "quadrupole_coupling_size_MHz": 0.225, "highest_NQR_line_MHz": 0.177}, "H2": {"Vzz_1e21_V_per_m2": 2.72, "asymmetry": 0.09, "isotope": "2H", "quadrupole_coupling_size_MHz": 0.188, "highest_NQR_line_MHz": 0.145}, "H3": {"Vzz_1e21_V_per_m2": 2.77, "asymmetry": 0.07, "isotope": "2H", "quadrupole_coupling_size_MHz": 0.191, "highest_NQR_line_MHz": 0.146}, "H4": {"Vzz_1e21_V_per_m2": 2.75, "asymmetry": 0.06, "isotope": "2H", "quadrupole_coupling_size_MHz": 0.19, "highest_NQR_line_MHz": 0.145}, "H5": {"Vzz_1e21_V_per_m2": 2.81, "asymmetry": 0.07, "isotope": "2H", "quadrupole_coupling_size_MHz": 0.194, "highest_NQR_line_MHz": 0.149}, "H6": {"Vzz_1e21_V_per_m2": 2.72, "asymmetry": 0.07, "isotope": "2H", "quadrupole_coupling_size_MHz": 0.188, "highest_NQR_line_MHz": 0.144}, "I1": {"Vzz_1e21_V_per_m2": 70.4, "asymmetry": 0.1, "isotope": "127I", "quadrupole_coupling_size_MHz": 1171, "highest_NQR_line_MHz": 351}, "I2": {"Vzz_1e21_V_per_m2": 43.2, "asymmetry": 0.78, "isotope": "127I", "quadrupole_coupling_size_MHz": 719, "highest_NQR_line_MHz": 197}}}, "structure": {"cell": {"a": 4.401, "b": 13.037, "c": 18.463, "beta": 96.18}, "sites": [["Hg", "4e", 0.0857, 0.1886, 0.3724], ["C", "4e", 0.0503, 0.6554, 0.9565], ["C", "4e", 0.2292, 0.2339, 0.1119], ["C", "4e", 0.2858, 0.2242, 0.0387], ["C", "4e", 0.3735, 0.1725, 0.1667], ["C", "4e", 0.3657, 0.5894, 0.4275], ["C", "4e", 0.423, 0.6002, 0.3544], ["C", "4e", 0.4903, 0.1508, 0.018], ["N", "4e", 0.0144, 0.1892, 0.6124], ["N", "4e", 0.1086, 0.2045, 0.4977], ["H", "4e", 0.0814, 0.6641, 0.8432], ["H", "4e", 0.2144, 0.5954, 0.9714], ["H", "4e", 0.2033, 0.5318, 0.441], ["H", "4e", 0.3046, 0.5504, 0.3137], ["H", "4e", 0.329, 0.1807, 0.2229], ["H", "4e", 0.4651, 0.6423, 0.5384], ["I", "4e", 0.147, 0.6426, 0.6942], ["I", "4e", 0.4702, 0.5418, 0.139]], "relaxed_in": "r²SCAN+rVV10", "starting_structure": "a measured one from the Crystallography Open Database"}, "ground_state": {"method": "r²SCAN+rVV10", "program": "dft", "energy_above_hull_meV_per_atom": 185, "magnetic_order": "none"}, "notes_on_the_results": {"notes": ["Where the asymmetry is near 1, Vzz's sign and axis say little."]}, "run_times": {"this_property": ["r²SCAN+rVV10 single point with electric field gradients (72 atoms, 40 k-points): 65 s on 4 vCPUs (Intel Xeon)."]}}